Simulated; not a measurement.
{"formula": "La6US12", "space_group": "R-3", "property": "refractive index and optical absorption", "method": {"name": "r²SCAN+rVV10 by independent particles, moved to HSE06's gap, without excitons, local fields, phonons or spin–orbit coupling", "program": "dft", "known_error": "In our tests on 54 crystals with direct gaps over 1.2 eV, it missed the refractive index measured below the gap by 3% on average, while Abbe numbers were about a quarter too high, and absorption near the edge was often only half the measured."}, "notes": ["The onsets share the error of HSE06's gap. In our three tests on gaps that end in an empty f level, HSE06 without spin–orbit coupling lay 0 to 1.1 eV above the measured optical gap.", "Coordinates of k are in the reciprocal axes of the conventional cell.", "The remaining notes are on the crystal's structure and ground state.", "With spin–orbit coupling a gap in r²SCAN+rVV10 is usually too narrow, so it needn't be nearer the real one than the gap without."], "caution": "Some of these results are doubtful; see the notes after them.", "structure": {"cell": {"a": 12.327, "c": 11.819}, "sites": [["La", "18f", 0.0466, 0.266, 0.6384], ["U", "3a", 0, 0, 0], ["S", "18f", 0.0338, 0.2212, 0.3985], ["S", "18f", 0.0531, 0.1958, 0.8847]], "relaxed_in": "r²SCAN+rVV10", "starting_structure": "a calculated one from the Alexandria database"}, "values": {"refractive_index_at_long_wavelengths": 2.46, "electronic_permittivity": 6.05, "refractive_index_at_589_nm": 2.69, "refractive_index_at_589_nm_by_polarisation": {"across c": 2.72, "along c": 2.64}, "birefringence_at_long_wavelengths": 0.056, "birefringence_at_589_nm": 0.078, "abbe_number": null, "onset_of_direct_absorption_at_1_per_μm_eV": 2.43, "onset_above_band_gap_eV": 0.36, "onset_of_direct_absorption_at_10_per_μm_eV": 2.86, "direct_absorption_at_589_nm_per_μm": 0.4, "efficiency_of_an_ideal_solar_cell_0.5_μm_thick_by_direct_absorption_percent": 13.4}, "ground_state": {"method": "r²SCAN+rVV10", "program": "dft", "energy_above_hull_meV_per_atom": 77, "magnetic_order": "none"}, "notes_on_the_results": {"notes": ["Every transition is moved up by 1.14 eV, which makes the least direct gap 2.08 eV, as in HSE06. The band gap in HSE06 is 2.06 eV, and without phonons nothing is absorbed between the two.", "The transition across r²SCAN+rVV10's least direct gap, at a point near k = (0.08, 0.38, 0.27), is forbidden or nearly so: its Kane energy 2|p|²/m is under 0.01 eV. No transition at that point up to 3.0 eV higher has a mean Kane energy of 1 eV.", "Direct absorption that is under 1 per μm, but can still matter in a thick piece, begins at the least direct gap of 2.08 eV.", "Up to 9 eV, the mean ε₂, smoothed by 0.1 eV, has peaks of 3.3 at 3.1 eV, 8.0 at 5.6 eV and 7.7 at 7.6 eV.", "Light of 589 nm lies above the direct gap, so the index there is the real part of a complex one, which we haven't tested and which can change fast with the wavelength. The mean index rises by 0.2577 from 656 to 486 nm, for an Abbe number of 6.6, which doesn't count, since the crystal absorbs at or near those wavelengths.", "Sunlight (AM1.5G) offers 13.2 mA/cm² above the band gap of 2.06 eV, of which a film 500 nm thick on a mirror, with no reflection at its front, absorbs 8.3. With only the radiative loss of a perfect absorber with that gap, a film's efficiency would be 13.4%. That is as uncertain as the absorption near the edge.", "The shift exceeds the gap that it corrects, so the strength of the absorption near the edge is uncertain. With an empty 5f shell, the real absorption can begin far under HSE06's gap. UO₃'s begins about 1 eV under it (Wei et al., Chem. Sci. 16, 6744, 2025), and uranyl salts absorb from 2.5 eV (Skrodzki et al., Sci. Rep. 8, 11629, 2018), though our HSE06 gives UO₂F₂ a gap of 5.0 eV. If p, d or f levels of uranium form a band edge, spin–orbit coupling mixes them, which can brighten a weak or forbidden transition, though not one that parity forbids. r²SCAN+rVV10 misplaces the f levels of La and uranium, so the transitions from or to them are unreliable.", "Spin–orbit coupling, which is left out, narrows the least direct gap by 0.25 eV, and may move the onsets by as much. The absorption at 589 nm could then be much stronger.", "The remaining notes are on the crystal's structure and ground state.", "At its size, the gap in r²SCAN+rVV10 is typically 20 to 40% too narrow, by our tests, and can be under half the real one."]}, "run_times": {"this_property": ["HSE06 single point with band energies (19 atoms, 54 k-points, bands at 3 k-points): 3.2 min on 32 vCPUs (Intel Xeon).", "r²SCAN+rVV10 single point with independent-particle optics (19 atoms, 81 k-points, 253 bands, k·p interpolation between the k-points): 52 s on 16 vCPUs (Intel Xeon).", "r²SCAN+rVV10 single point with independent-particle optics (19 atoms, 81 k-points, 1 k-point for the optics, 114 empty bands): 35 s on 16 vCPUs (Intel Xeon).", "Together these used 2.1 vCPU-hours."]}}